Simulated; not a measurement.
{"formula": "C15H18ClF2NO", "space_group": "C2", "property": "electric field gradients and quadrupole couplings", "method": {"name": "r²SCAN+rVV10", "program": "dft", "known_error": "In our tests on 74 crystals, 83 quadrupole couplings of various elements lay typically 10% from the measured ones, and within 25% four times in five, though small ones can be far off."}, "notes": ["The gradients are for atoms at rest. Vzz is the tensor's principal value of largest size. A coupling is the size of eQVzz/h, for the isotope's tabulated quadrupole moment Q (Stone, IAEA, INDC(NDS)-0833, 2021). A site's number counts its element's sites in the structure's order.", "Our tests had no ²H, and no ¹⁴N in a molecule. Where water or a CH₃, NH₃ or NH₄ group turns, a measured coupling is an average, and can be far smaller.", "The remaining notes are on the crystal's structure and ground state.", "In a crystal of molecules, the gap in r²SCAN+rVV10 was typically 35 to 45% narrower than by G₀W₀ in our tests."], "caution": "Some of these results are doubtful; see the notes after them.", "values": {"sites": {"C1": {"Vzz_1e21_V_per_m2": 1.39, "asymmetry": 0.93}, "C2": {"Vzz_1e21_V_per_m2": 3.68, "asymmetry": 0.46}, "C3": {"Vzz_1e21_V_per_m2": 3.05, "asymmetry": 0.1}, "C4": {"Vzz_1e21_V_per_m2": 2.04, "asymmetry": 0.16}, "C5": {"Vzz_1e21_V_per_m2": 3.71, "asymmetry": 0.42}, "C6": {"Vzz_1e21_V_per_m2": 3.37, "asymmetry": 0.03}, "C7": {"Vzz_1e21_V_per_m2": 3.83, "asymmetry": 0.14}, "C8": {"Vzz_1e21_V_per_m2": 3.0, "asymmetry": 0.18}, "C9": {"Vzz_1e21_V_per_m2": -5.96, "asymmetry": 0.46}, "C10": {"Vzz_1e21_V_per_m2": -0.8, "asymmetry": 0.89}, "C11": {"Vzz_1e21_V_per_m2": 4.01, "asymmetry": 0.15}, "C12": {"Vzz_1e21_V_per_m2": 2.9, "asymmetry": 0.13}, "C13": {"Vzz_1e21_V_per_m2": -1.8, "asymmetry": 0.77}, "C14": {"Vzz_1e21_V_per_m2": 3.68, "asymmetry": 0.86}, "C15": {"Vzz_1e21_V_per_m2": 3.23, "asymmetry": 0.19}, "H1": {"Vzz_1e21_V_per_m2": 2.61, "asymmetry": 0.03, "isotope": "2H", "quadrupole_coupling_size_MHz": 0.18, "highest_NQR_line_MHz": 0.137}, "H2": {"Vzz_1e21_V_per_m2": 2.69, "asymmetry": 0.07, "isotope": "2H", "quadrupole_coupling_size_MHz": 0.186, "highest_NQR_line_MHz": 0.143}, "H3": {"Vzz_1e21_V_per_m2": 2.67, "asymmetry": 0.06, "isotope": "2H", "quadrupole_coupling_size_MHz": 0.185, "highest_NQR_line_MHz": 0.141}, "H4": {"Vzz_1e21_V_per_m2": 2.68, "asymmetry": 0.03, "isotope": "2H", "quadrupole_coupling_size_MHz": 0.185, "highest_NQR_line_MHz": 0.141}, "H5": {"Vzz_1e21_V_per_m2": 2.72, "asymmetry": 0.06, "isotope": "2H", "quadrupole_coupling_size_MHz": 0.188, "highest_NQR_line_MHz": 0.144}, "H6": {"Vzz_1e21_V_per_m2": 2.85, "asymmetry": 0.07, "isotope": "2H", "quadrupole_coupling_size_MHz": 0.197, "highest_NQR_line_MHz": 0.151}, "H7": {"Vzz_1e21_V_per_m2": 2.76, "asymmetry": 0.08, "isotope": "2H", "quadrupole_coupling_size_MHz": 0.191, "highest_NQR_line_MHz": 0.147}, "H8": {"Vzz_1e21_V_per_m2": 2.71, "asymmetry": 0.07, "isotope": "2H", "quadrupole_coupling_size_MHz": 0.187, "highest_NQR_line_MHz": 0.144}, "H9": {"Vzz_1e21_V_per_m2": 2.79, "asymmetry": 0.06, "isotope": "2H", "quadrupole_coupling_size_MHz": 0.192, "highest_NQR_line_MHz": 0.147}, "H10": {"Vzz_1e21_V_per_m2": 2.53, "asymmetry": 0.07, "isotope": "2H", "quadrupole_coupling_size_MHz": 0.175, "highest_NQR_line_MHz": 0.134}, "H11": {"Vzz_1e21_V_per_m2": 2.74, "asymmetry": 0.04, "isotope": "2H", "quadrupole_coupling_size_MHz": 0.189, "highest_NQR_line_MHz": 0.144}, "H12": {"Vzz_1e21_V_per_m2": 2.67, "asymmetry": 0.07, "isotope": "2H", "quadrupole_coupling_size_MHz": 0.185, "highest_NQR_line_MHz": 0.142}, "H13": {"Vzz_1e21_V_per_m2": 2.6, "asymmetry": 0.08, "isotope": "2H", "quadrupole_coupling_size_MHz": 0.18, "highest_NQR_line_MHz": 0.138}, "H14": {"Vzz_1e21_V_per_m2": 2.58, "asymmetry": 0.07, "isotope": "2H", "quadrupole_coupling_size_MHz": 0.178, "highest_NQR_line_MHz": 0.137}, "H15": {"Vzz_1e21_V_per_m2": 2.73, "asymmetry": 0.01, "isotope": "2H", "quadrupole_coupling_size_MHz": 0.188, "highest_NQR_line_MHz": 0.142}, "H16": {"Vzz_1e21_V_per_m2": 2.8, "asymmetry": 0.07, "isotope": "2H", "quadrupole_coupling_size_MHz": 0.193, "highest_NQR_line_MHz": 0.148}, "H17": {"Vzz_1e21_V_per_m2": 2.68, "asymmetry": 0.07, "isotope": "2H", "quadrupole_coupling_size_MHz": 0.185, "highest_NQR_line_MHz": 0.142}, "H18": {"Vzz_1e21_V_per_m2": 1.66, "asymmetry": 0.06, "isotope": "2H", "quadrupole_coupling_size_MHz": 0.115, "highest_NQR_line_MHz": 0.088}, "O": {"Vzz_1e21_V_per_m2": -19.3, "asymmetry": 0.85, "isotope": "17O", "quadrupole_coupling_size_MHz": 11.9, "highest_NQR_line_MHz": 3.23}, "N": {"Vzz_1e21_V_per_m2": -3.37, "asymmetry": 0.49, "isotope": "14N", "quadrupole_coupling_size_MHz": 1.67, "highest_NQR_line_MHz": 1.46}, "Cl": {"Vzz_1e21_V_per_m2": 4.28, "asymmetry": 0.14, "Vzz_axis": "towards a neighbouring H", "isotope": "35Cl", "quadrupole_coupling_size_MHz": 8.46, "highest_NQR_line_MHz": 4.24}, "F1": {"Vzz_1e21_V_per_m2": 28.4, "asymmetry": 0.09}, "F2": {"Vzz_1e21_V_per_m2": 28.2, "asymmetry": 0.09}}}, "structure": {"cell": {"a": 14.669, "b": 11.413, "c": 8.807, "beta": 117.15}, "sites": [["C", "4c", 0.0647, 0, 0.3286], ["C", "4c", 0.071, 0.3934, 0.8328], ["C", "4c", 0.0872, 0.6639, 0.301], ["C", "4c", 0.1123, 0.9893, 0.2089], ["C", "4c", 0.1183, 0.2485, 0.6965], ["C", "4c", 0.123, 0.6198, 0.1907], ["C", "4c", 0.1239, 0.488, 0.7804], ["C", "4c", 0.1374, 0.6347, 0.4733], ["C", "4c", 0.148, 0.0912, 0.1471], ["C", "4c", 0.1399, 0.9527, 0.5042], ["C", "4c", 0.1757, 0.3344, 0.6409], ["C", "4c", 0.2099, 0.5496, 0.2531], ["C", "4c", 0.2223, 0.5602, 0.535], ["C", "4c", 0.2275, 0.0188, 0.2847], ["C", "4c", 0.2387, 0.0202, 0.5747], ["H", "4c", -0.0071, 0.9511, 0.275], ["H", "4c", 0.0042, 0.4312, 0.8384], ["H", "4c", 0.0207, 0.7213, 0.2531], ["H", "4c", 0.0469, 0.092, 0.3382], ["H", "4c", 0.0709, 0.5223, 0.6556], ["H", "4c", 0.0864, 0.6449, 0.0574], ["H", "4c", 0.087, 0.1795, 0.6008], ["H", "4c", 0.0894, 0.9153, 0.1213], ["H", "4c", 0.1124, 0.6723, 0.5613], ["H", "4c", 0.1231, 0.3571, 0.958], ["H", "4c", 0.1082, 0.9563, 0.5947], ["H", "4c", 0.1257, 0.3698, 0.5151], ["H", "4c", 0.1525, 0.5606, 0.8709], ["H", "4c", 0.1704, 0.2099, 0.8192], ["H", "4c", 0.1545, 0.8598, 0.493], ["H", "4c", 0.2407, 0.5177, 0.1696], ["H", "4c", 0.2427, 0.2933, 0.6406], ["H", "4c", 0.2374, 0.8979, 0.1134], ["O", "4c", 0.0346, 0.303, 0.708], ["N", "4c", 0.2127, 0.4351, 0.7644], ["Cl", "4c", 0.1617, 0.8078, 0.9015], ["F", "4c", 0.1312, 0.2008, 0.1834], ["F", "4c", 0.1403, 0.0874, 0.9888]], "relaxed_in": "r²SCAN+rVV10", "starting_structure": "a measured one from the Crystallography Open Database"}, "ground_state": {"method": "r²SCAN+rVV10", "program": "dft", "energy_above_hull_meV_per_atom": 225, "magnetic_order": "none"}, "notes_on_the_results": {"notes": ["Among the atoms of Cl, Vzz lies along 2 different directions.", "By Löwdin's projections, Cl's p orbital along the axis of Vzz holds 1.84 electrons, and the two across it 1.94 each on average. These counts move charge from anions to cations, so they compare only between sites with like neighbours, and to about 0.03 electron. In our tests an imbalance of under 0.2 electron followed the gradient poorly.", "Where the asymmetry is near 1, Vzz's sign and axis say little.", "The remaining notes are on the crystal's structure and ground state.", "Its volume ends 6% smaller than in the measured structure from which it began. The calculation leaves out thermal and zero-point expansion."]}, "run_times": {"this_property": ["r²SCAN+rVV10 single point with electric field gradients (76 atoms, 75 k-points): 48 s on 16 vCPUs (Intel Xeon).", "r²SCAN+rVV10 single point (76 atoms, 75 k-points): 56 s on 16 vCPUs (AMD EPYC).", "Together these used 28 vCPU-minutes."]}}